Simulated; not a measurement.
{"formula": "Zn3InGaO6", "space_group": "R3m", "property": "surface energy and band edges", "of": {"face": "(1 0 -1 1)", "terminations": ["O, with Zn at 0.13 Å and O at 0.35 Å beneath it as cut", "O, with Zn at 0.13 Å, O at 0.31 Å, Zn at 0.49 Å, O at 0.62 Å and In at 0.87 Å beneath it as cut"]}, "method": {"name": "r²SCAN on a slab", "program": "dft"}, "notes": ["The slab's two sides differ, so its energy and stress are their means, and any pair of numbers is in the order of the terminations.", "The slab is bare and stoichiometric. A learned potential (PET-OMat) chose its cut.", "The remaining notes are on the crystal's structure and ground state.", "The gap of an oxide of Zn, Cd, In or tetravalent Sn in r²SCAN is often half the real one."], "caution": "Some of these results are doubtful; see the notes after them.", "values": {"mean_surface_energy_J_per_m2": null, "ionisation_energy_eV": null, "electron_affinity_eV": null}, "structure": {"cell": {"a": 3.288, "c": 41.393}, "sites": [["Zn", "3a", 0, 0, 0], ["Zn", "3a", 0, 0, 0.1243], ["Zn", "3a", 0, 0, 0.5197], ["In", "3a", 0, 0, 0.2599], ["Ga", "3a", 0, 0, 0.3955], ["O", "3a", 0, 0, 0.0624], ["O", "3a", 0, 0, 0.1719], ["O", "3a", 0, 0, 0.3481], ["O", "3a", 0, 0, 0.4431], ["O", "3a", 0, 0, 0.5671], ["O", "3a", 0, 0, 0.9528]], "relaxed_in": "r²SCAN", "starting_structure": "a calculated one from the Materials Project", "slab": {"atoms": 66, "thickness_A": 17.0, "surface_cell": {"a": 3.29, "b": 13.93, "gamma": 96.8}}}, "ground_state": {"method": "r²SCAN", "program": "dft", "energy_above_hull_meV_per_atom": 14, "magnetic_order": "none"}, "notes_on_the_results": {"notes": ["As cut, the slab has an electric field inside, from a polar cut or from charge that passes between its sides, and it wasn't relaxed. Another termination of this face needn't have one. Such a field tilts a slab's levels, and makes its energy depend on its thickness. So its figures are unreliable, and none is given as a value.", "The cut breaks 6.6 Zn–O (1.99 Å), 4.4 In–O (2.18 to 2.19 Å) and 2.2 Ga–O (1.90 Å) bonds per nm², for the two new faces together."], "on_the_method": {"known_error": "None applies, since it gives no value."}}, "run_times": {"this_property": ["The learned potential PET-OMat, first guess at the structure, which DFT may not use (11 atoms): 9 s on 4 vCPUs (AMD EPYC).", "The learned potential PET-OMat, screening and relaxations of candidate slabs, 6 runs (at most 128 atoms): from 31 s (1 face) to 4.0 min (14 faces) on 16 vCPUs, summing to 11 min.", "r²SCAN single point, 23 runs: from 14 s (44 atoms, 10 k-points, cell with vacuum) to 7.0 min (132 atoms, 36 k-points, cell with vacuum) on 16 vCPUs (AMD EPYC), summing to 41 min.", "r²SCAN single point, 7 runs: from 13 s (11 atoms, 98 k-points) to 36 s (11 atoms, 234 k-points) on 4 vCPUs (AMD EPYC), summing to 2.9 min.", "r²SCAN relaxation in a fixed cell (77 atoms, 6 k-points, cell with vacuum, 5 steps): 33 s on 16 vCPUs (AMD EPYC).", "r²SCAN single point, 2 runs: 15 s (11 atoms, 120 k-points) and 7.8 min (77 atoms, 8 k-points, cell with vacuum) on 4 vCPUs (AMD EPYC).", "r²SCAN relaxation in a fixed cell, 3 runs (cell with vacuum): from 24 s (44 atoms, 10 k-points, 5 steps) to 67 s (121 atoms, 6 k-points, 5 steps) on 16 vCPUs (AMD EPYC), summing to 2.3 min.", "r²SCAN single point with band energies, 2 runs (cell with vacuum): 88 s (66 atoms, 18 k-points, bands at 29 k-points) and 2.9 min (121 atoms, 8 k-points, bands at 22 k-points) on 16 vCPUs (AMD EPYC).", "r²SCAN single point with band energies, 2 runs (11 atoms, bands at 1 k-point): 6 s (64 k-points) and 7 s (100 k-points) on 4 vCPUs (AMD EPYC).", "HSE06 single point with band energies (11 atoms, 100 k-points, bands at 1 k-point): 73 s on 16 vCPUs (Intel Xeon).", "HSE06 single point, 2 runs (cell with vacuum): 99 s (77 atoms, 3 k-points) and 1.8 min (44 atoms, 10 k-points) on 16 vCPUs (AMD EPYC).", "Together these used 18 vCPU-hours.", "These runs were for 8 cuts of its faces together."]}}